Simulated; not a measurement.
{"formula": "OsS2", "space_group": "Pa-3", "property": "an insulator's quasiparticle gap, as photoemission measures it", "method": {"name": "G₀W₀, starting from the crystal as relaxed in r²SCAN", "program": "dft", "settings": {"start": "PBE"}, "in_general": "One step of many-body perturbation theory corrects a starting functional's band edges for screened exchange and correlation. Excitons, phonons and spin–orbit coupling, which usually lower absorption edges, are left out. Started from r²SCAN it averaged 0.1 eV above 24 simple solids' measured gaps, and started from HSE06 0.3, scattering by 0.2. From r²SCAN, shallow filled d levels left gaps too narrow, by 1.4 eV in CuCl and 0.5 in ZnO, probably partly because our basis is incomplete. The DFT code calculates the quasiparticle levels. Our own scripts extrapolate them in plane waves and k-points, interpolate the corrections onto the crystal's denser bands, and for heavy atoms may estimate spin–orbit coupling from its effect in r²SCAN."}, "values": {"band_gap_by_G₀W₀_from_PBE_in_eV": null, "least_direct_gap_by_G₀W₀_from_PBE_in_eV": null, "excess_of_the_least_direct_gap_over_the_band_gap_by_G₀W₀_from_PBE_in_eV": null}, "structure": {"cell": {"a": 5.638}, "sites": [["Os", "4a", 0, 0, 0], ["S", "8c", 0.385, 0.385, 0.385]], "relaxed_in": "r²SCAN", "starting_structure": "a measured one from the Crystallography Open Database"}, "notes_on_the_results": {"notes": ["G₀W₀ from PBE: no result, since PBE leaves this crystal with no gap, or one under 0.1 eV, and so would screen it as a metal. It counts as no value, but on 32 k-points and with nothing extrapolated, the start's gap was 0.03 eV, and G₀W₀'s was 0.18."]}, "run_times": {"this_calculation": ["G₀W₀@PBE quasiparticle energies with their ground state (12 atoms, 32 k-points, 463 bands, 100 eV screening cutoff): 2.1 min on 4 vCPUs (AMD EPYC)."]}}